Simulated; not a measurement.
{"material": "Nb(110) on NiSi(011) (MnP structure)", "family": "metal films on ceramics with which they would react", "design": {"metal": "Nb(110)", "substrate": "NiSi(011)"}, "interface": "Nb(110) on NiSi(011) (MnP structure)", "metal_structure": "bcc", "model": "A clean film on a clean face, at 0 K. It is strained to a common cell with at least six of its atoms to a layer, and never to a smaller one or a multiple of that, even where the two lattices match, so it usually meets the face at many different sites. The work of adhesion is the work to part them, or twice the metal's surface energy if that is less. The contact angle follows from it by the Young–Dupré equation.", "method": "r²SCAN+rVV10 with PAW at 450 eV, in the DFT code. The learned potential PET-MAD searched for the face's reconstruction and the film's placing, and DFT relaxed the lowest that it found, with the ceramic's lower half held and the film's outer layers rigid. There is no dipole correction. Each material's crystal and surface energy, and an insulator's band edges, were calculated once beforehand, and aren't among this design's timed runs.", "check_against_measurements": {"summary": "This method failed its check. On 45 pairs that would react, changes in the work of adhesion were 1.3 J/m² from those of liquid drops, mostly read at second hand, where 0.45 was allowed and predicting none gives 0.94. Under half of the large changes had the right sign. The drops' works were divided by 0.78, for temperature. A real drop lies on the products of its reaction, while this film lies on the unreacted crystal. The angle was not scored, and the height and any barrier are unchecked.", "properties": {}}, "caution": "Some of these results are doubtful; see the notes after them.", "work_of_adhesion_J_per_m2": 3.92, "work_to_part_J_per_m2": 3.92, "work_to_part_before_sides_relax_J_per_m2": 5.06, "work_to_part_by_PET_MAD_J_per_m2": 3.36, "given_back_as_sides_relax_J_per_m2": {"film": 1.02, "ceramic": 0.12}, "contact_angle_degrees": 55, "metal_surface_energy_J_per_m2": 2.48, "ceramic_surface_energy_mean_of_both_faces_J_per_m2": 1.97, "first_layer_above_highest_ceramic_atom_angstrom": 1.63, "first_layer_to_nearest_ceramic_atom": {"Nb–Si": {"least_angstrom": 2.51, "mean_angstrom": 2.66, "film_atoms": 13, "film_atoms_near_the_least": 12, "near_means_within_angstrom": 0.35}, "Nb–Ni": {"least_angstrom": 2.69, "mean_angstrom": 2.84, "film_atoms": 13, "film_atoms_near_the_least": 13, "near_means_within_angstrom": 0.35}}, "in_the_top_angstrom_of_a_cell_of_the_bare_face": "2 Si and 4 Ni", "area_angstrom2": 99.2, "film_principal_strains": [0.0338, -0.0389], "angle_as_laid_between_film_shortest_in_plane_bond_and_face_shortest_repeat_degrees": 10.3, "k_mesh": [3, 2, 1], "crystals": ["NiSi is indexed in Pnma, with a = 5.106 Å, b = 3.337 Å, c = 5.549 Å, as DFT relaxed it. It started from the Crystallography Open Database's entry 2300558, which PET-MAD relaxed first."], "structure_relaxed_by_PET_MAD": {"cell_angstrom": [[5.106, 6.475, 0.0], [-10.213, 6.475, 0.0], [0.0, 0.0, 27.257]], "elements": ["Si", "Si", "Si", "Si", "Si", "Si", "Ni", "Ni", "Ni", "Ni", "Ni", "Ni", "Ni", "Ni", "Ni", "Ni", "Ni", "Ni", "Si", "Si", "Si", "Si", "Si", "Si", "Si", "Si", "Si", "Si", "Si", "Si", "Ni", "Ni", "Ni", "Ni", "Ni", "Ni", "Ni", "Ni", "Ni", "Ni", "Ni", "Ni", "Si", "Si", "Si", "Si", "Si", "Si", "Si", "Si", "Si", "Si", "Si", "Si", "Ni", "Ni", "Ni", "Ni", "Ni", "Ni", "Ni", "Ni", "Ni", "Ni", "Ni", "Ni", "Si", "Si", "Si", "Si", "Si", "Si", "Nb", "Nb", "Nb", "Nb", "Nb", "Nb", "Nb", "Nb", "Nb", "Nb", "Nb", "Nb", "Nb", "Nb", "Nb", "Nb", "Nb", "Nb", "Nb", "Nb", "Nb", "Nb", "Nb", "Nb", "Nb", "Nb", "Nb", "Nb", "Nb", "Nb", "Nb", "Nb", "Nb", "Nb", "Nb", "Nb", "Nb", "Nb", "Nb", "Nb", "Nb", "Nb", "Nb", "Nb", "Nb", "Nb", "Nb", "Nb", "Nb", "Nb", "Nb", "Nb"], "positions_angstrom": [[-1.682, 9.286, 5.5], [-6.788, 9.286, 5.5], [-1.682, 2.811, 5.5], [-5.974, 6.049, 5.501], [4.239, 6.049, 5.501], [-0.868, 6.049, 5.501], [-5.103, 7.994, 6.281], [0.003, 1.52, 6.281], [0.003, 7.994, 6.281], [-2.553, 11.231, 6.278], [2.553, 4.756, 6.278], [-2.553, 4.756, 6.278], [-5.17, 4.122, 6.485], [-5.17, 10.596, 6.485], [-0.064, 4.122, 6.485], [-2.487, 7.359, 6.486], [-7.593, 7.359, 6.486], [2.62, 7.359, 6.486], [-9.283, 6.051, 7.211], [0.93, 6.051, 7.211], [-4.177, 6.051, 7.211], [-3.479, 9.289, 7.211], [1.627, 2.815, 7.211], [-3.479, 2.815, 7.211], [-6.713, 4.282, 8.248], [-6.713, 10.757, 8.248], [-1.606, 4.282, 8.248], [-0.946, 7.519, 8.248], [-6.053, 7.519, 8.248], [-0.946, 1.044, 8.248], [-5.066, 9.448, 8.989], [0.041, 2.973, 8.989], [0.041, 9.448, 8.989], [-7.7, 6.211, 8.989], [2.513, 6.211, 8.989], [-2.594, 6.211, 8.989], [-5.119, 5.646, 9.288], [-5.153, 12.126, 9.377], [-0.025, 5.64, 9.338], [-2.536, 8.881, 9.335], [-7.623, 8.895, 9.315], [-2.524, 2.392, 9.322], [-4.175, 7.561, 10.155], [-9.287, 7.588, 10.08], [0.962, 7.553, 10.159], [-3.516, 10.805, 10.154], [1.6, 4.317, 10.168], [-3.443, 4.333, 10.067], [-0.935, 9.125, 11.049], [-6.004, 9.226, 11.093], [-0.99, 2.619, 11.109], [-6.703, 5.926, 11.017], [3.424, 5.893, 11.144], [-1.606, 5.916, 11.097], [-5.056, 11.112, 12.047], [-0.018, 4.521, 11.953], [-5.038, 4.616, 11.688], [-2.586, 7.812, 11.949], [-7.67, 7.874, 11.746], [2.47, 7.825, 12.055], [-2.419, 10.483, 12.132], [2.598, 4.001, 12.226], [-2.503, 4.035, 12.151], [-0.087, 7.322, 12.182], [-5.21, 7.267, 12.192], [-0.064, 0.72, 12.099], [-4.125, 9.201, 12.884], [0.941, 2.578, 12.832], [0.831, 9.329, 12.906], [-8.42, 6.031, 12.826], [1.445, 5.884, 12.94], [-3.536, 5.931, 12.872], [-6.937, 7.51, 14.626], [-8.903, 10.533, 14.81], [-1.402, 2.676, 14.311], [-3.478, 4.411, 14.913], [-4.09, 7.555, 14.832], [-6.071, 9.97, 14.606], [-6.574, 12.493, 14.206], [-1.145, 5.877, 14.2], [-1.47, 8.709, 14.331], [-3.468, 10.881, 14.769], [-9.593, 7.302, 14.858], [1.268, 7.672, 14.783], [-5.998, 5.063, 14.24], [-7.659, 5.808, 17.028], [-9.157, 8.43, 17.133], [-1.676, 1.152, 16.979], [-3.326, 3.404, 17.206], [-4.944, 6.112, 17.013], [-6.404, 8.761, 17.143], [-7.922, 11.349, 17.066], [-0.717, 4.204, 16.905], [-2.285, 6.589, 16.946], [-3.688, 9.209, 17.059], [-5.222, 11.778, 17.024], [0.394, 7.017, 17.103], [-0.957, 9.708, 16.917], [-7.062, 7.186, 19.427], [-8.633, 9.677, 19.427], [-1.17, 2.704, 19.427], [-2.741, 5.194, 19.427], [-4.313, 7.685, 19.427], [-5.884, 10.175, 19.427], [-7.455, 12.665, 19.427], [0.008, 5.692, 19.427], [-1.563, 8.183, 19.427], [-3.134, 10.673, 19.427], [-9.812, 6.688, 19.427], [1.187, 8.681, 19.427], [-5.491, 4.696, 19.427], [-7.651, 5.692, 21.757], [-9.223, 8.183, 21.757], [-1.759, 1.21, 21.757], [-3.331, 3.7, 21.757], [-4.902, 6.19, 21.757], [-6.473, 8.681, 21.757], [-8.044, 11.171, 21.757], [-0.581, 4.198, 21.757], [-2.152, 6.688, 21.757], [-3.723, 9.179, 21.757], [-5.295, 11.669, 21.757], [0.598, 7.186, 21.757], [-0.974, 9.677, 21.757]]}, "structure_relaxed_by_DFT": {"cell_angstrom": [[5.106, 6.475, 0.0], [-10.213, 6.475, 0.0], [0.0, 0.0, 27.257]], "elements": ["Si", "Si", "Si", "Si", "Si", "Si", "Ni", "Ni", "Ni", "Ni", "Ni", "Ni", "Ni", "Ni", "Ni", "Ni", "Ni", "Ni", "Si", "Si", "Si", "Si", "Si", "Si", "Si", "Si", "Si", "Si", "Si", "Si", "Ni", "Ni", "Ni", "Ni", "Ni", "Ni", "Ni", "Ni", "Ni", "Ni", "Ni", "Ni", "Si", "Si", "Si", "Si", "Si", "Si", "Si", "Si", "Si", "Si", "Si", "Si", "Ni", "Ni", "Ni", "Ni", "Ni", "Ni", "Ni", "Ni", "Ni", "Ni", "Ni", "Ni", "Si", "Si", "Si", "Si", "Si", "Si", "Nb", "Nb", "Nb", "Nb", "Nb", "Nb", "Nb", "Nb", "Nb", "Nb", "Nb", "Nb", "Nb", "Nb", "Nb", "Nb", "Nb", "Nb", "Nb", "Nb", "Nb", "Nb", "Nb", "Nb", "Nb", "Nb", "Nb", "Nb", "Nb", "Nb", "Nb", "Nb", "Nb", "Nb", "Nb", "Nb", "Nb", "Nb", "Nb", "Nb", "Nb", "Nb", "Nb", "Nb", "Nb", "Nb", "Nb", "Nb", "Nb", "Nb", "Nb", "Nb"], "positions_angstrom": [[-1.682, 9.286, 5.5], [-6.788, 9.286, 5.5], [-1.682, 2.811, 5.5], [-5.974, 6.049, 5.501], [4.239, 6.049, 5.501], [-0.868, 6.049, 5.501], [-5.103, 7.994, 6.281], [0.003, 1.52, 6.281], [0.003, 7.994, 6.281], [-2.553, 11.231, 6.278], [2.553, 4.756, 6.278], [-2.553, 4.756, 6.278], [-5.17, 4.122, 6.485], [-5.17, 10.596, 6.485], [-0.064, 4.122, 6.485], [-2.487, 7.359, 6.486], [-7.593, 7.359, 6.486], [2.62, 7.359, 6.486], [-9.283, 6.051, 7.211], [0.93, 6.051, 7.211], [-4.177, 6.051, 7.211], [-3.479, 9.289, 7.211], [1.627, 2.815, 7.211], [-3.479, 2.815, 7.211], [-6.713, 4.282, 8.248], [-6.713, 10.757, 8.248], [-1.606, 4.282, 8.248], [-0.946, 7.519, 8.248], [-6.053, 7.519, 8.248], [-0.946, 1.044, 8.248], [-5.066, 9.448, 8.989], [0.041, 2.973, 8.989], [0.041, 9.448, 8.989], [-7.7, 6.211, 8.989], [2.513, 6.211, 8.989], [-2.594, 6.211, 8.989], [-5.127, 5.639, 9.287], [-5.154, 12.115, 9.348], [-0.036, 5.633, 9.317], [-2.534, 8.865, 9.32], [-7.617, 8.888, 9.327], [-2.514, 2.381, 9.312], [-4.18, 7.559, 10.133], [-9.282, 7.578, 10.078], [0.951, 7.556, 10.134], [-3.507, 10.799, 10.12], [1.604, 4.327, 10.128], [-3.442, 4.326, 10.057], [-0.938, 9.09, 11.067], [-6.011, 9.172, 11.109], [-0.96, 2.608, 11.115], [-6.734, 5.88, 11.044], [3.454, 5.885, 11.134], [-1.613, 5.886, 11.105], [-5.064, 11.069, 12.008], [-0.009, 4.516, 11.931], [-5.056, 4.565, 11.678], [-2.589, 7.77, 11.943], [-7.676, 7.836, 11.817], [2.491, 7.801, 12.01], [-2.458, 10.431, 12.103], [2.588, 3.989, 12.163], [-2.5, 4.008, 12.118], [-0.077, 7.294, 12.151], [-5.219, 7.217, 12.147], [-0.042, 0.725, 12.093], [-4.145, 9.142, 12.857], [0.965, 2.592, 12.851], [0.866, 9.289, 12.91], [-8.462, 5.966, 12.844], [1.48, 5.88, 12.867], [-3.567, 5.873, 12.842], [-6.852, 7.317, 14.641], [-8.973, 10.639, 14.792], [-1.406, 2.648, 14.223], [-3.418, 4.419, 14.902], [-4.095, 7.491, 14.79], [-6.224, 9.824, 14.472], [-6.474, 12.418, 14.115], [-1.129, 5.865, 14.169], [-1.47, 8.646, 14.312], [-3.537, 10.797, 14.734], [-9.528, 7.317, 14.857], [1.327, 7.603, 14.747], [-5.997, 4.901, 14.254], [-7.641, 5.746, 17.012], [-9.108, 8.407, 17.117], [-1.676, 1.153, 16.892], [-3.311, 3.399, 17.194], [-4.912, 6.075, 17.014], [-6.353, 8.712, 17.092], [-7.856, 11.324, 17.024], [-0.695, 4.191, 16.854], [-2.236, 6.594, 16.923], [-3.656, 9.15, 17.031], [-5.194, 11.732, 16.964], [0.406, 7.0, 17.039], [-0.946, 9.674, 16.901], [-7.026, 7.164, 19.352], [-8.597, 9.655, 19.352], [-1.134, 2.682, 19.352], [-2.705, 5.172, 19.352], [-4.276, 7.663, 19.352], [-5.848, 10.153, 19.352], [-7.419, 12.643, 19.352], [0.044, 5.67, 19.352], [-1.527, 8.161, 19.352], [-3.098, 10.651, 19.352], [-9.776, 6.666, 19.352], [1.223, 8.659, 19.352], [-5.455, 4.674, 19.352], [-7.615, 5.67, 21.682], [-9.186, 8.161, 21.682], [-1.723, 1.188, 21.682], [-3.294, 3.678, 21.682], [-4.866, 6.168, 21.682], [-6.437, 8.659, 21.682], [-8.008, 11.149, 21.682], [-0.545, 4.176, 21.682], [-2.116, 6.666, 21.682], [-3.687, 9.157, 21.682], [-5.258, 11.647, 21.682], [0.634, 7.164, 21.682], [-0.938, 9.655, 21.682]]}, "notes_on_the_results": {"warnings": ["The first layer's atoms have moved sideways against one another by 0.7 Å in rms, so that layer has turned or rearranged under the rest of the film, and the results are for that structure. In PET-MAD this placing takes 3.36 J/m² to part, against a median of 3.32 for all 16.", "By PET-MAD's energies of known phases, these two would react, by 0.39 eV an atom. This is their contact before any new phase has grown."]}, "run_times": ["search of a film's placings with PET-MAD (124 atoms): 139 s on 16 vCPUs (AMD EPYC).", "r²SCAN+rVV10 relaxation of a slab, 5 runs (52 to 124 atoms): 66 to 1,120 s each on 16 vCPUs (Intel Xeon)."]}